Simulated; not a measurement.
{"fragment": "AlH(CH3)2", "formula": "AlC2H7", "covered_by": "Al*, 19 in the cell, or 16.4 a nm²", "face": "Al₃Sc(111)", "about": "Part of a network of reactions for the thermal atomic layer deposition of Al3Sc on itself. The slab was cut from the crystal at rev-vdW-DF2's lattice (a = 4.094 Å), and is 7.3 Å thick, with its lowest 50% of atoms held and Al and Sc outermost. In rev-vdW-DF2 it had the lowest surface energy of 9 endings of 5 low-index faces that aren't polar, each in its smallest cell, at chemical potentials midway between those of the film's equilibria with its two neighbouring solids. In rev-vdW-DF2's tests of this slab with Cl, CO and an adatom, a finer k-mesh than the energies' moved an energy of adsorption by up to 0.03 eV (2.3%), a wider cell (where the site was the same) by 0.04 eV (2.8%), and more held layers by 0.11 eV (7.6%), where the percentages are of those energies' mean size.", "method": "Plane-wave PAW DFT in our DFT code. rev-vdW-DF2 made the structures and vibrations, from starts that learned potentials proposed, and r²SCAN+rVV10, optB88-vdW and RPBE are single points on those structures. optB88-vdW is close kin to rev-vdW-DF2, so their agreement shows little. RPBE has no dispersion, so it binds large fragments too weakly, to the slab and to each other. A star marks what is adsorbed. Energies are electronic, with no zero-point energy unless they say so. PET-MAD ran with D3 dispersion. The slab is Al48Sc16, with its lowest 32 atoms held, in a cell of 1.16 nm² by 27.5 Å, with a dipole correction. Its k-mesh is 2×2 shifted for structures and 3×3 shifted for energies, which are extrapolated from a Gaussian smearing of 0.2 eV. Each energy had a search for lower electronic states. rev-vdW-DF2's also tested for a magnet, and the other methods have spin only where it found one. In a bond or a structure the slab's atoms are marked (s) and the layer's (l), and z is from the slab's highest atom under the layer alone. Atoms count as bonded within 1.22 times the sum of their covalent radii plus 0.1 Å, and hollows of different stacking aren't told apart. Wavenumbers are with the slab held still, so by the reduced mass the stretch of a bond to one of its atoms is too low, by up to about half where that atom is much the lighter. The layer is held still too, so the stretch of a heavy atom's bond to one of its light atoms can be several times too low. The layer serves as the surface. Its atoms stay near their places in the lowest arrangement found in which all touch the slab, and none of the slab's moves by over about 1.8 Å. Each energy is taken against that layer alone. Whatever the equation names is added to the whole layer. Whether such a layer would form, or last at a process's temperature, isn't tested here.", "the_layer_alone_in_rev-vdW-DF2": {"copies_by_their_bonds": {"Al to 2 Al and 1 Sc": 5, "Al to 1 Al": 5, "Al to 1 Al and 1 Sc": 4, "Al to 1 Sc": 2, "Al to 3 Al": 2, "Al to 2 Al": 1}, "contacts_of_bonding_length_between_copies": {"Al–Al": 57}}, "known_errors": ["Against 9 binding energies of H, O and small molecules on Ru, Rh and Ir, derived from measurements, the mean absolute error was 0.33 eV (29% of the mean size) in rev-vdW-DF2, 0.49 (43%) in r²SCAN+rVV10, 0.33 (29%) in optB88-vdW and 0.29 (25%) in RPBE. In rev-vdW-DF2, all of them were too strong. RPBE's error is mostly that of NH₃ and two alkanes, which it binds too weakly or not at all. In rev-vdW-DF2, 7 differences between them of over 0.2 eV (0.61 on average) were 25% off, and 100% had the right sign. So rev-vdW-DF2 missed our pass mark (0.2 eV and 25%, with differences under 50% off and 85% right in sign). Trends between faces are barely tested. No measured case had a halogen, a precursor or a large ligand, or was on Mo or a compound.", "In all 26 whole reactions that were checked against tabulated enthalpies (of metal halides, carbonyls and RuO₄), all four methods put the way from the gaseous precursor to the film too far uphill, by a mean 1.6 to 1.9 eV a molecule (47% to 57% of the mean size). Their spread doesn't show this error, and how it's shared among the steps is unknown.", "That check is of clean faces. Among spectators only two values were checked, water's binding among O on Ru and CO's barrier to burning among O on Rh (with 0.44 of a layer, against the measured 0.5), and the mean absolute error was 0.18 eV (20% of the mean size) in rev-vdW-DF2, 0.33 (37%) in r²SCAN+rVV10, 0.18 (21%) in optB88-vdW and 0.27 (30%) in RPBE. These are too few for a pass.", "A lower arrangement may exist. A fragment that is no step's reactant has seldom had such a start.", "Of 161 random states and tops on covered faces, a search twice as long from another seed found one lower by over 0.1 eV for 29 (18%), by 1.12 eV at most, and only a higher one for 25. It found one for 1 of the 2 that had none.", "In 14 random cases with no spin in the narrower cells, VASP's r²SCAN+rVV10 gave the saddles' heights over their two ends within 0.008 eV of this program's on average (1.0% of their mean size), and 0.04 eV at worst."], "search": "The learned potential PET-MAD relaxed 112 starts, and then 64 changes to the lowest. The starts brought the free molecule down onto the layer, and as that could bond its centre to the surface, 48 more were docked. Another learned potential relaxed the lowest again, with more starts. DFT relaxed 5 of the proposed structures.", "reaction": "AlH(CH3)2(g) → AlH(CH3)2*", "its_energy_eV": {"covered": {"rev-vdW-DF2": -1.55, "r²SCAN+rVV10": -1.61, "optB88-vdW": -1.63, "RPBE": -1.1, "range": "0.53 eV, 36% of their mean size (0.08 eV without RPBE)", "signs": "agree"}, "clean": {"rev-vdW-DF2": -1.62, "r²SCAN+rVV10": -1.81, "optB88-vdW": -1.59, "RPBE": -0.89}}, "rise_from_the_clean_face_eV": {"rev-vdW-DF2": 0.08, "r²SCAN+rVV10": 0.2, "optB88-vdW": -0.04, "RPBE": -0.21, "range": "0.41 eV, 309% of their mean size (0.24 eV without RPBE)", "signs": "differ"}, "in_rev-vdW-DF2": {"bonded": "Al to 2 Al; H to 1 Al", "bonded_on_the_clean_face": "Al to 2 Al and 1 Sc; C to 1 Sc; H to 1 Al and 1 Sc", "bonds_to_the_slab_Å": {"Al1–Al(l)": [2.68, 2.92], "H10–Al(l)": [1.69]}, "own_bonds_Å": {"Al1–C2": 1.97, "Al1–C6": 1.97, "Al1–H10": 1.82}, "bader_charge_e": -0.22, "bader_charges_e": {"Al1": 2.05, "C2": -0.7, "C6": -0.7}, "work_function_eV": {"the_layer_alone": 4.21, "with_it": 4.36}, "wavenumbers_cm-1": "23 71 75 93 105 111 121 164 211 517 541 595 640 648 678 708 1018 1167 1173 1394 1396 1399 1405 1514 2925 2927 2997 2999 3001 3002", "structure_Å": "Al1 0.00 0.00 5.79; C2 1.83 0.15 6.51; H3 2.19 -0.83 6.88; H4 1.88 0.86 7.35; H5 2.55 0.49 5.74; C6 -1.65 -0.26 6.84; H7 -2.55 -0.14 6.22; H8 -1.67 -1.27 7.28; H9 -1.71 0.47 7.67; H10 -0.27 1.64 5.07; Al(l) -0.41 1.60 3.38; Al(l) -0.06 -1.35 3.48"}, "doubts": ["Some of these results are doubtful; see the notes after them."], "notes_on_the_results": {"doubts": ["AlH(CH3)2* moves distant atoms of the slab or the layer by up to 1.35 Å, so its energy may include a change of the face itself.", "In rev-vdW-DF2 4 of 5 starts of AlH(CH3)2* didn't stay as they were. The lowest of those became Al(CH3)* + CH3* + H*, 0.49 eV below the given state, which may be short-lived.", "In rev-vdW-DF2 1 of 6 starts of AlH(CH3)2* on the clean face didn't stay as they were. The lowest of those became Al(CH3)2* + H*, 0.02 eV below the given state, which may be short-lived."]}, "run_times": ["a search for a fragment's layers with the learned potential PET-MAD (84 atoms): 1,716 s on 16 vCPUs (AMD EPYC).", "anneals by molecular dynamics, and relaxations with a learned potential, and not DFT (83 atoms): 96 s on one shared H100.", "relaxations with a learned potential, and not DFT, 2 runs (83 to 93 atoms): 1 to 28 s each on one shared H100.", "rev-vdW-DF2 relaxation of a slab in our DFT code, 10 runs (83 to 93 atoms): 60 to 584 s each on 16 vCPUs (AMD EPYC, Intel Xeon).", "rev-vdW-DF2 single point on a slab in our DFT code, with a search for lower electronic states, 6 runs (83 to 93 atoms): 43 to 574 s each on 16 vCPUs (AMD EPYC, Intel Xeon).", "a search for a fragment's poses with the learned potential PET-MAD (93 atoms): 1,502 s on 16 vCPUs (Intel Xeon).", "r²SCAN+rVV10 single point on a slab in our DFT code, with a search for lower electronic states, 3 runs (83 to 93 atoms): 122 to 305 s each on 16 vCPUs (Intel Xeon).", "optB88-vdW single point on a slab in our DFT code, with a search for lower electronic states, 3 runs (83 to 93 atoms): 40 to 126 s each on 16 vCPUs (AMD EPYC, Intel Xeon).", "RPBE single point on a slab in our DFT code, with a search for lower electronic states, 3 runs (83 to 93 atoms): 17 to 110 s each on 16 vCPUs (AMD EPYC, Intel Xeon).", "rev-vdW-DF2 force constants of an adsorbate by finite differences in our DFT code, 2 runs (93 atoms): 324 to 465 s each on 16 vCPUs (AMD EPYC, Intel Xeon)."]}